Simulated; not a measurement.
{"formula": "TaVFe2Sb2", "space_group": "Pm", "property": "Mössbauer parameters", "of": {"nucleus": "121Sb"}, "method": {"name": "r²SCAN", "program": "dft", "known_error": "In our tests its isomer shifts missed 16 measured ones by 0.5 mm/s on average, and its quadrupole couplings missed 83 measured ones of various elements, three of them Sb's, by 10% in the median."}, "notes": ["The parameters are for atoms at rest. Velocities are for the γ ray of 37.13 keV. The coupling is eQVzz, for the ground level's tabulated quadrupole moment Q of −543 mb (Stone, IAEA, INDC(NDS)-0833, 2021). A site's number counts its element's sites in the structure's order.", "The hyperfine field rests on the calculated magnetic order, leaves out its orbital and dipolar parts, and isn't given as a value. At Sb in Pd₂MnSb it was 15% too large (Phys. Rev. C 13, OSTI 7362589).", "The isomer shift is against InSb, from the density at the nucleus by a straight line that is fitted to the measured shifts of 16 sites. In our tests that line put InSb itself at +0.47 mm/s, and not at zero. How well it ranks similar crystals hasn't been tested.", "Spin–orbit coupling is left out, which can move the gradients at and beside Ta and Sb. In our tests it moved some heavy elements' by next to nothing, and Bi's in Bi₂Se₃ by over half.", "The gradients are those of the magnetic state, whose order, uneven filling of the orbitals or slight distortion can give a site a gradient or an asymmetry that the structure's symmetry forbids.", "Where the asymmetry is near 1, the signs and Vzz's axis say little.", "The remaining notes are on the crystal's structure and ground state.", "r²SCAN puts the magnetic metals Cr, Fe and Co too low in energy beside many of their compounds, so one that has been made can seem unstable, most of all where that element is among its competing phases.", "r²SCAN's large moments can open a gap in a chalcogenide or pnictide of Fe, Co or Ni that is really a metal, as FeSe is, though a real gap may also be over twice as wide.", "r²SCAN can choose the wrong magnetic order, or give one to a crystal that really has none."], "caution": "The crystal's structure or ground state is in some doubt; see the notes after the results.", "values": {"sites": {"Sb1": {"isomer_shift_mm_per_s": 3.24, "quadrupole_coupling_mm_per_s": 0.94, "Vzz_1e21_V_per_m2": -2.15, "asymmetry": 0.17, "Vzz_axis": "at 54° to its shortest bond (to Fe)", "contact_hyperfine_field_T": null}, "Sb2": {"isomer_shift_mm_per_s": 3.34, "quadrupole_coupling_mm_per_s": -1.13, "Vzz_1e21_V_per_m2": 2.57, "asymmetry": 0.83, "Vzz_axis": "towards a neighbouring Fe", "contact_hyperfine_field_T": null}, "Sb3": {"isomer_shift_mm_per_s": 3.13, "quadrupole_coupling_mm_per_s": -0.45, "Vzz_1e21_V_per_m2": 1.03, "asymmetry": 0.91, "Vzz_axis": "along a", "contact_hyperfine_field_T": null}, "Sb4": {"isomer_shift_mm_per_s": 3.31, "quadrupole_coupling_mm_per_s": 0.99, "Vzz_1e21_V_per_m2": -2.27, "asymmetry": 0.14, "Vzz_axis": "towards a neighbouring Fe", "contact_hyperfine_field_T": null}, "Sb5": {"isomer_shift_mm_per_s": 3.4, "quadrupole_coupling_mm_per_s": 1.03, "Vzz_1e21_V_per_m2": -2.34, "asymmetry": 0.22, "Vzz_axis": "along b", "contact_hyperfine_field_T": null}, "Sb6": {"isomer_shift_mm_per_s": 3.19, "quadrupole_coupling_mm_per_s": -0.99, "Vzz_1e21_V_per_m2": 2.26, "asymmetry": 0.34, "Vzz_axis": "at 87° to its shortest bond (to Fe)", "contact_hyperfine_field_T": null}, "Sb7": {"isomer_shift_mm_per_s": 3.39, "quadrupole_coupling_mm_per_s": -0.81, "Vzz_1e21_V_per_m2": 1.86, "asymmetry": 0.45, "Vzz_axis": "at 52° to its shortest bond (to Fe)", "contact_hyperfine_field_T": null}, "Sb8": {"isomer_shift_mm_per_s": 3.28, "quadrupole_coupling_mm_per_s": 0.87, "Vzz_1e21_V_per_m2": -1.99, "asymmetry": 0.41, "Vzz_axis": "towards a neighbouring Fe", "contact_hyperfine_field_T": null}}, "mean_isomer_shift_mm_per_s": 3.28}, "structure": {"cell": {"a": 8.281, "b": 4.146, "c": 12.423, "beta": 109.47}, "sites": [["Ta", "1a", 0, 0, 0], ["Ta", "1a", 0.2502, 0, 0.4991], ["Ta", "1a", 0.5015, 0, 0.0007], ["Ta", "1b", 0.1247, 0.5, 0.7488], ["V", "1a", 0.7513, 0, 0.5008], ["V", "1b", 0.3756, 0.5, 0.2511], ["V", "1b", 0.6272, 0.5, 0.7511], ["V", "1b", 0.876, 0.5, 0.25], ["Fe", "1a", 0.0594, 0, 0.6228], ["Fe", "1a", 0.3145, 0, 0.1272], ["Fe", "1a", 0.5661, 0, 0.6255], ["Fe", "1a", 0.814, 0, 0.1279], ["Fe", "1b", 0.188, 0.5, 0.3728], ["Fe", "1b", 0.4405, 0.5, 0.8739], ["Fe", "1b", 0.687, 0.5, 0.3751], ["Fe", "1b", 0.9344, 0.5, 0.8739], ["Sb", "1a", 0.1259, 0, 0.2499], ["Sb", "1a", 0.3788, 0, 0.7491], ["Sb", "1a", 0.6264, 0, 0.2525], ["Sb", "1a", 0.872, 0, 0.7485], ["Sb", "1b", 0.2516, 0.5, 0.0018], ["Sb", "1b", 0.5037, 0.5, 0.5007], ["Sb", "1b", 0.7511, 0.5, 0.0015], ["Sb", "1b", 0.9964, 0.5, 0.497]], "relaxed_in": "r²SCAN", "starting_structure": "a calculated one from the Open Quantum Materials Database"}, "ground_state": {"method": "r²SCAN", "program": "dft", "energy_above_hull_meV_per_atom": 48, "magnetic_order": "ferrimagnetic"}, "notes_on_the_results": {"notes": ["At Sb1 the calculation gives a contact hyperfine field of +3.2 T, counted as positive along the crystal's net spin moment.", "At Sb2 the calculation gives a contact hyperfine field of +2.4 T, counted as positive along the crystal's net spin moment.", "At Sb3 the calculation gives a contact hyperfine field of +7.9 T, counted as positive along the crystal's net spin moment.", "At Sb4 the calculation gives a contact hyperfine field of +1.2 T, counted as positive along the crystal's net spin moment.", "At Sb5 the calculation gives a contact hyperfine field of +4.6 T, counted as positive along the crystal's net spin moment.", "At Sb6 the calculation gives a contact hyperfine field of +9.5 T, counted as positive along the crystal's net spin moment.", "At Sb7 the calculation gives a contact hyperfine field of +3.7 T, counted as positive along the crystal's net spin moment.", "At Sb8 the calculation gives a contact hyperfine field of +4.6 T, counted as positive along the crystal's net spin moment.", "By Löwdin's projections, Sb2's valence shell holds 1.48 s and 3.69 p electrons, of which the p orbital along the axis of Vzz holds 1.22 electrons, and the two across it 1.23 each on average; Sb4's valence shell holds 1.49 s and 3.72 p electrons, of which the p orbital along the axis of Vzz holds 1.25 electrons, and the two across it 1.24 each on average; Sb5's valence shell holds 1.46 s and 3.66 p electrons, of which the p orbital along the axis of Vzz holds 1.22 electrons, and the two across it 1.22 each on average. These counts move charge from anions to cations, so they compare only between sites with like neighbours, and to about 0.03 electron. In our tests an imbalance of under 0.2 electron followed the gradient poorly. In a few test crystals an s electron was worth about −19 mm/s of shift, and a p electron +1.", "The remaining notes are on the crystal's structure and ground state.", "The ground state's band edges weren't searched for again with spin–orbit coupling, so its gap with that may be too wide."]}, "run_times": {"this_property": ["r²SCAN single point with electric field gradients (24 atoms, 120 k-points, spin-polarised): 5.7 min on 16 vCPUs (AMD EPYC).", "r²SCAN single point (24 atoms, 120 k-points, spin-polarised): 7.0 min on 16 vCPUs (AMD EPYC).", "Together these used 3.4 vCPU-hours."]}}